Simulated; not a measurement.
{"film": "amorphous In–Ga–Zn oxide (In:Ga:Zn = 10:1:1)", "defect": "a proton", "series": "Protons in whole cells of amorphous In–Ga–Zn oxides, from film to film", "method": "Plane-wave PAW DFT in our DFT code, at the one k-point (¼, ¼, ¼) and at the film's own fixed lattice. r²SCAN found the structures, with the middle of a smooth cutoff at 330 eV in the searches and then at 540 eV. HSE06, DD-PBE0 and HISS are single points at those structures, at 510 eV. DD-PBE0 has 1/ε∞ = 0.25 of exact exchange, by the film's calculated ε∞, and HISS is a double range-separated hybrid. An even number of electrons was relaxed without spin, and then tested for a lower magnetic state in r²SCAN, but not in the hybrids. \"HSE06, relaxed\" has each structure converged again in HSE06. The search alone was at the k-point (½, ½, ½). A site is named by the metals about its O in the perfect film. The proton was relaxed from three starts on every O, and from more on the lower ones, with no anneal of the film. The hydride was relaxed in holes throughout the cell, and again about the lowest. A minimum or a hop wasn't kept if its atoms that move over 0.5 Å are 20 or more, and form a chain across the cell, and so join their own images. A glass can relax for good when it's disturbed. So at low or limiting minima the defect was undone and the film relaxed, and any gain of over 0.05 eV was added back there, and at each minimum that is nearer to that film than to the first. That test can miss a gain, so a low site may still owe some of its depth to one. It can also find a gain that a form hadn't taken, which puts that form too high. H⁻ was also searched at a few single sites of the same cell, at (¼, ¼, ¼) and with its hops. The lowest of those forms count too where, after tests for a chain and for a gain, they lie clearly under the others in r²SCAN or in a hybrid's single point. At −1, H was also searched throughout the cell as a hydroxyl beside two electrons that metals trap, mostly by drawing two metals together as the O between them made way. That search was at (¼, ¼, ¼), and passed over any form whose undoing left the glass itself lower. Each such form has its own correction for images. It had no hops, so how fast it arises is unknown. Hops between those minima were then tried in rounds, the likeliest to carry the flow first, by nudged elastic bands or from guessed saddles, and each saddle was converged and relaxed down both sides. It gets the lesser of their gains, and lies no lower than either. A converged elastic band also joins its own ends, at its top, and a low one that failed to was run longer, with twice the images. A band can step over a narrow saddle or a gain, or pass through a minimum or a hop that spans the cell, and so may join its ends too low. The search paired only minima whose O lie within 3.5 Å in the perfect film, and tried at most two hops between two O. But the film can shift two O together, so a last stage also allowed pairs whose O lie further apart, and any hop that was guessed to be low. It tried those that were likely to lower the way across, in up to six rounds. The long-range barrier is the top of the lowest way that was found from a site to its own periodic image, over the cell's lowest site, without the zero-point energy. The diffusivity D is that of one defect in equilibrium on the whole periodic network, as the mean of three axes. The search aims at the lowest way in any direction, so D is often that of one channel, which repeats from cell to cell. Rates are from harmonic transition-state theory with quantum modes and no thermal expansion, times Skodje and Truhlar's tunnelling factor for a parabolic barrier. A prefactor is one saddle's rate divided by exp(−barrier/kT), so it includes the zero-point energy, which the barrier leaves out. Every method's rate has r²SCAN's prefactor, in which any other mode within 15 cm⁻¹ of zero counts as 15. The modes are the whole cell's, at the search's settings. A site's share of the time includes its vibrations' free energy, and a rate from the lowest site counts only for that site's share. Only the sites and saddles that matter most were converged at 540 eV, and have their own hybrids and modes. The rest keep the search's energies, moved as those moved on average, though a hybrid can reorder them by a few tenths of an eV. A linear fit of ours, of the hybrids' energies to interatomic distances, then picked any further minima of charge +1 that a hybrid might put under the lowest, and up to three of those were converged too. One was passed over if it lay in another relaxed film, or if its own or a neighbour's undoing showed a gain in r²SCAN, or by that fit one of over half its depth in a hybrid. No value is the fit's. It also picked saddles to converge, where their assumed heights made a hybrid's way across seem too low or too high. A step's free energy is never taken as lower than that of either end. Where unconverged minima more than halved D in that way, the weightiest were converged too. A missed hop would make D too low, and a missed deeper site too high. A real film also has rarer and deeper sites than one cell, and other defects that trap, so fewer defects should move more slowly there. A formation energy has the Fermi level at the same method's conduction edge, with the atoms at rest, counts O from ½O₂ and H from ½H₂, and has Kumagai and Oba's correction for a charge's images, as the mean over the cell's converged structures at that charge. The level is the Fermi level at which the lowest forms that were found at the two charges tie, wherever they lie in the cell. It's counted from that edge, so one in the gap is negative. D at the edge is for the Fermi level at the conduction edge, if the proton freely becomes the cell's lowest hydride or, where that was searched, its lowest hydroxyl beside two trapped electrons, which are assumed not to move. It counts H's own three modes in each. A hydride can in fact hop, which may raise it by several decades where the (+1/−1) level is in the gap, while a lower form at −1 would lower it. In, Ga and Zn count as bonded to O within 2.65, 2.35 and 2.5 Å, and to H within 2.45, 2.2 and 2.25. A bond to O is broken or made if it passes that by 0.15 Å on both sides. Each quantity is over those cells that have it. In 1 of the cells a low site came from another search, and is taken to be in equilibrium with the rest, though no hop joins it to the network.", "film's_making": "The film is modelled by 7 cubic, periodic and stoichiometric cells of 177 atoms, with no surface and no hydrogen of their own. A learned potential cooled each from a melt, at 30 K/ps from 1,900 to 700 K, at no pressure. Most compositions were cooled more slowly, but those like this one then tend to crystallise. 1 more of this film's cells was dropped for beginning to crystallise. r²SCAN relaxed the cells to zero pressure, though a cube keeps a shear stress of about 1 GPa, and aged them: it put a vacancy (neutral, and +2) or a proton at each O, or a hydride beside each metal atom, relaxed, undid that and relaxed again, and kept any form that was over 0.04 eV lower with no O–O or metal–metal bond. A wider search can still find lower ones. A sputtered or ALD film isn't made so, and its structure may differ.", "known_errors": {"sites": "In six cells of different compositions, r²SCAN's search for the proton went on with more starts at every O and about 70% more hops, which lowered the lowest site in one, by 0.06 eV. An anneal by a learned potential, of 32 ps at up to 900 K, then led to a deeper site in two, by 0.12 and 0.18 eV (9 and 15% of the long-range barrier), or in all six, by up to 0.5, if changes that span the cell count. None of those cells was of lowered density. Some of a site's depth in a hybrid may be a gain of the film's that r²SCAN lacks. The remaining tests were of defects at single sites in such films. Forms in five compositions were relaxed again in cells eight times as large, in r²SCAN at the lower cutoff and with no new search. Some bare vacancies then gave their electrons to the band, and fell by 0.4 to 1.5 eV (30% of r²SCAN's gap or more), so the small cell can hold forms that a film wouldn't. They were all three neutral ones whose filled level lay within 0.3 eV of the conduction edge, three of 13 from there to 0.7, and seven of nine at +1 within 0.6, but none of 13 deeper forms. With electrons kept at the defect, 39 levels moved by 0.05 eV (root mean square; 4% of that gap), and 81 formation energies by 0.06, but 20 others, in which more than five atoms move over 0.5 Å, by 0.18 (15%). At the same structures, 16 r²SCAN levels differed in VASP by 0.04 eV, and 40 formation energies by 0.07 (root mean squares; 3 and 5% of the gap). From each method's conduction edge, 29 levels lay on average 0.57 eV higher in r²SCAN than in the RPA with G₀W₀'s edge, and 0.40 higher in HSE06 (19 and 14% of G₀W₀'s gap). DD-PBE0's and HISS's differed from the RPA's by 2 and 5% of it (root mean squares), though their gaps are 17% wider. Those tests were made before the hydroxyl was searched at −1. With about twice the starts its energy stayed within 0.05 eV at 17 of 24 sites, fell at six, by up to 0.3 eV (about 25% of r²SCAN's gap), and rose at one, by 0.4. A site then also starts from the whole cell's other minima, which lowered about one in eight, by a median of 0.3 eV and up to 1.2. Others may be missed by as much. In cells eight times as large, 20 forms with two electrons trapped beside one H were relaxed again too. Five of the nine whose filled level lay over r²SCAN's conduction edge or within 0.3 eV of it gave them to the band, but none of 11 deeper ones. With their electrons kept, their levels moved by 0.05 eV (root mean square; 3% of r²SCAN's gap). With the hydroxyl, 13 r²SCAN levels differed in VASP by 0.02 eV (2% of the gap), and 11 lay on average 0.57 eV over the RPA's, HSE06's 0.36 over, DD-PBE0's 0.04 under and HISS's 0.06 over (19, 12, 1 and 2% of G₀W₀'s gap). The correction for images puts its whole charge at the H, which by a model of two point charges lowers its level by about 0.02 eV.", "diffusion": "In six cells of different compositions, r²SCAN's search went on with more starts at every O and about 70% more hops, but within its limits on which minima it pairs. That moved the barrier by at most 0.04 eV (3%), and D at 300 °C by at most 0.4 of a decade. An anneal by a learned potential, of 32 ps at up to 900 K, then led to a deeper site in two, by 0.12 and 0.18 eV (9 and 15% of the barrier, and about a decade in D), or in all six, by up to 0.5, if changes that span the cell count. In 14 cells the lowest site and the two weightiest saddles were converged again in a cell eight times as large, in r²SCAN at the lower cutoff and with no new search. The heights of 27 saddles moved by 0.12 eV (root mean square; 9% of the mean barrier), and by up to 0.3, while 1 didn't converge. None of those cells was of lowered density. Some of a site's depth in a hybrid may be a gain of the film's that r²SCAN lacks. The remaining tests were of single hops in such films. At the full cutoff and with opposite finite differences, 12 hops' r²SCAN prefactors moved by 0.08 of a decade (root mean square; 20%), but the harmonic approximation itself wasn't tested. At the same structures, 31 r²SCAN barriers differed in VASP by 0.05 eV (root mean square; 6%). Against the RPA at the same structures, 36 barriers of defects with H were on average 12% lower in r²SCAN, and 7 to 8% in HSE06 and DD-PBE0, while HISS's scattered by 12%. For 24 of bare vacancies, the root mean square difference was 5% in HSE06 and DD-PBE0, 10% in r²SCAN and 14% in HISS."}, "lab_check": {"sites": "We found no measured thermodynamic level or formation energy of this defect in an amorphous film, so those and their trends with composition are unchecked. r²SCAN and HSE06 make H a shallow donor in crystalline ZnO, In₂O₃ and β-Ga₂O₃, as H or muonium is observed to be, while DD-PBE0 and HISS put its (+1/−1) level 0.3 eV under β-Ga₂O₃'s conduction edge. In dense amorphous InGaZnO₄ each method makes the lowest H⁺ stabler than the lowest H⁻ up to the conduction edge, in all eight cells, and in HSE06 no neutral atom was stable at any of 58 sites, as measured carriers and muons imply. A hydroxyl beside two trapped electrons, which was searched after that check, is stabler than the cell's lowest H⁺ at the edge in one of them in DD-PBE0 and HISS, and in none in r²SCAN or HSE06. With no bar set, H⁻'s filled level there (at the 50 or so sites where it stood out from the valence band) was on average 27% shallower in HSE06 than a measured state that grows with H but may be OH's, and 3 to 6% deeper in HISS and DD-PBE0. Five of hydrogen's harmonic wavenumbers in crystalline ZnO and In₂O₃ were 5.3% from measured ones in r²SCAN (root mean square, with the stretches' anharmonicity taken out), which just misses our bar of 5%. HSE06's gap of amorphous InGaZnO₄ is 21% under measured ones, and DD-PBE0's and HISS's are 8 to 9% over.", "diffusion": "For H⁺ in crystalline In₂O₃, HSE06's diffusivity at 450 °C was 6 times the measured one, within our bar of 30 times, but its activation energy was 44% (0.21 eV) too high, which misses our bar of 25%. In amorphous InGaZnO₄, HSE06's diffusivity (a geometric mean of eight cells) was off from four measured ones by a factor of 12 (from the logarithms' root mean square), within the bar of 30, being about 12 times too low at 100 °C and 19 times too high at 400. Its activation energy was 54% (0.44 eV) over the slope through those four, which misses the bar of 25%, and the other methods' were 46 to 68% over. The search was widened after the first comparison, in which HSE06 had a factor of 14 and 61%. The four are from one study, by way of a later paper's figure, of films rich in H whose ratio we took to be 1:1:1, and don't lie on one line: deuterium's slope up to 200 °C is 0.89 eV, and H's from 300 °C is 1.29. In crystalline ZnO, where we set no bar as measured slopes disagree, HSE06's diffusivity at 300 °C was about 85 times two measured ones, which traps may lower. Models of films' anneals and transistors' drift that were built on like calculations have missed their tests against measurements."}, "density_g/cm³": 6.57, "cells": 7, "the level (+1/−1) between a cell's lowest forms, with H⁻ alone at −1, from the conduction edge, in eV": {"cells": 6, "mean": {"r²SCAN": 1.37}, "standard_deviation": {"r²SCAN": 0.08}, "least": {"r²SCAN": 1.23}, "most": {"r²SCAN": 1.47}}, "the level (+1/−1) between a cell's lowest forms, with the lower of H⁻ and a hydroxyl beside two trapped electrons, from the conduction edge, in eV": {"cells": 6, "mean": {"r²SCAN": 1.19}, "standard_deviation": {"r²SCAN": 0.12}, "least": {"r²SCAN": 1.07}, "most": {"r²SCAN": 1.38}, "note": "In 3 of those cells it rests on a trap that is shallow in r²SCAN, and half or more of such forms ionised in a larger cell."}, "a cell's lowest formation energy at charge +1, with the Fermi level at the conduction edge, in eV": {"cells": 6, "mean": {"r²SCAN": -1.77}, "standard_deviation": {"r²SCAN": 0.09}, "least": {"r²SCAN": -1.93}, "most": {"r²SCAN": -1.69}}, "a cell's lowest formation energy at charge −1 as H⁻, with the Fermi level at the conduction edge, in eV": {"cells": 7, "mean": {"r²SCAN": 0.93}, "standard_deviation": {"r²SCAN": 0.18}, "least": {"r²SCAN": 0.61}, "most": {"r²SCAN": 1.17}}, "the long-range barrier at charge +1, in eV": {"cells": 6, "mean": {"r²SCAN": 1.35}, "standard_deviation": {"r²SCAN": 0.17}, "least": {"r²SCAN": 1.17}, "most": {"r²SCAN": 1.57}}, "D's activation energy from 100 to 400 °C, in eV": {"cells": 6, "mean": {"r²SCAN": 1.28}, "standard_deviation": {"r²SCAN": 0.18}, "least": {"r²SCAN": 1.09}, "most": {"r²SCAN": 1.5}}, "the formation energy at charge +1 at the top of the lowest way of hops across a cell, with the Fermi level at the conduction edge, in eV": {"cells": 6, "mean": {"r²SCAN": -0.41}, "standard_deviation": {"r²SCAN": 0.1}, "least": {"r²SCAN": -0.53}, "most": {"r²SCAN": -0.24}}, "log10 of D, in cm²/s, at 100 °C": {"cells": 6, "mean": {"r²SCAN": -18.9}, "standard_deviation": {"r²SCAN": 2.6}}, "log10 of D, in cm²/s, at 200 °C": {"cells": 6, "mean": {"r²SCAN": -15.2}, "standard_deviation": {"r²SCAN": 2.2}}, "log10 of D, in cm²/s, at 300 °C": {"cells": 6, "mean": {"r²SCAN": -12.8}, "standard_deviation": {"r²SCAN": 1.9}}, "log10 of D, in cm²/s, at 400 °C": {"cells": 6, "mean": {"r²SCAN": -11.1}, "standard_deviation": {"r²SCAN": 1.6}}, "log10 of D at the edge, in cm²/s, at 100 °C": {"cells": 6, "mean": {"r²SCAN": -18.9}, "standard_deviation": {"r²SCAN": 2.6}}, "log10 of D at the edge, in cm²/s, at 200 °C": {"cells": 6, "mean": {"r²SCAN": -15.2}, "standard_deviation": {"r²SCAN": 2.2}}, "log10 of D at the edge, in cm²/s, at 300 °C": {"cells": 6, "mean": {"r²SCAN": -12.8}, "standard_deviation": {"r²SCAN": 1.9}}, "log10 of D at the edge, in cm²/s, at 400 °C": {"cells": 6, "mean": {"r²SCAN": -11.1}, "standard_deviation": {"r²SCAN": 1.6}}, "r²SCAN's_energy_at_charge_+1,_over_its_cell's_mean,_by_the_metals_about_the_O_eV": {"In2Zn": "-0.34, with a standard deviation of 0.33 over 19 sites", "In3": "-0.26, with a standard deviation of 0.31 over 157 sites", "In2Zn2": "-0.25, with a standard deviation of 0.28 over 10 sites", "In2Ga": "-0.05, with a standard deviation of 0.31 over 66 sites", "In4": "0.08, with a standard deviation of 0.35 over 251 sites", "In3Zn": "0.10, with a standard deviation of 0.37 over 109 sites", "In2GaZn": "0.21, with a standard deviation of 0.48 over 22 sites", "In3Ga": "0.23, with a standard deviation of 0.41 over 69 sites"}}